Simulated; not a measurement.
{"formula": "Cu5Au2Zn2", "space_group": "C2", "property": "relaxed structure and formation energy", "method": {"name": "r²SCAN", "program": "our DFT code", "known_error": "On alloys and other crystals with few anions or none in our tests, it missed measured formation enthalpies by 0.05 eV per atom and volumes by 1.5% on average. Its competing phases and elements may have used any of our builds. Put on one zero, their energies agreed within 0.13 meV per atom in nine of ten, but about one magnetic run in fifty ended in another state."}, "notes": ["The values with spin–orbit coupling rest on a further run, with no atom moved. All the others leave it out. In our tests on six compounds, our DFT code and VASP differed by 0.01 eV per atom on average in the coupling's effect on the formation energy.", "The hull is built from a list of measured and predicted phases of these elements, in the same method. Most of those were relaxed by a learned potential and then loosely by DFT, which in a few left the potential's cell as it was.", "In our tests the cohesive energies of 22 transition metals missed by 0.4 eV per atom on average, and a compound carries its elements' errors in proportion.", "The states at the Fermi level are averaged over about 0.1 eV.", "A label such as Cu1 counts that element's sites, in the structure's order.", "The formation energy is relative to fcc Cu, fcc Au and hcp Zn.", "Our list of phases has no other structure of this formula, so none was compared."], "values": {"formation_energy_eV_per_atom": -0.076, "energy_above_hull_meV_per_atom": 34, "cohesive_energy_eV_per_atom": 3.33, "band_gap_eV": 0.0, "states_at_fermi_level_per_eV_per_atom": 0.26, "unenhanced_sommerfeld_coefficient_mJ_per_K2_per_mol_of_atoms": 0.61, "density_g_per_cm3": 11.65, "volume_Å3_per_atom": 13.35, "magnetic_order": "none", "formation_energy_with_spin_orbit_eV_per_atom": -0.086, "band_gap_with_spin_orbit_eV": 0.0, "states_at_fermi_level_with_spin_orbit_per_eV_per_atom": 0.26, "dimensions_of_bonding": 3, "is_polar": true, "nearest_neighbours_Å": {"Cu–Cu": 2.53, "Cu–Zn": 2.58, "Cu–Au": 2.6, "Au–Zn": 2.62}, "neighbours": {"Cu1": "6 Cu at 2.53 to 2.90 Å, 2 Zn at 2.61 and 2.73 Å and 4 Au at 2.64 to 2.80 Å [anticuboctahedron]", "Cu2": "7 Cu at 2.57 to 2.76 Å, 3 Au (1 at 2.60 and 2 at 2.67 Å) and 2 Zn at 2.63 and 2.71 Å [anticuboctahedron]", "Cu3": "7 Cu at 2.56 to 2.80 Å, 3 Zn (1 at 2.58 and 2 at 2.63 Å) and 2 Au at 2.68 and 2.69 Å [anticuboctahedron]", "Cu4": "4 Zn at 2.58 to 2.64 Å, 6 Cu at 2.60 to 2.80 Å and 2 Au at 2.65 and 2.69 Å [anticuboctahedron]", "Cu5": "7 Cu at 2.53 to 2.70 Å, 4 Au at 2.63 to 2.71 Å and 1 Zn at 2.69 Å [anticuboctahedron]", "Au1": "6 Zn (2 at 2.66, 2 at 2.68 and 2 at 2.70 Å) and 6 Cu (2 at 2.67 and 4 at 2.69 Å) [anticuboctahedron]", "Au2": "8 Cu at 2.64 to 2.80 Å, 2 Zn at 2.66 Å and 2 Au at 2.80 Å [anticuboctahedron]", "Au3": "8 Cu at 2.60 to 2.77 Å, 3 Zn (1 at 2.62, 1 at 2.68 and 1 at 2.69 Å) and 1 Au at 2.80 Å [anticuboctahedron]", "Zn1": "6 Cu (2 at 2.61, 3 at 2.63 and 1 at 2.64 Å), 3 Au (1 at 2.66 and 2 at 2.68 Å) and 3 Zn (1 at 2.67 and 2 at 2.69 Å) [anticuboctahedron]", "Zn2": "6 Cu at 2.58 to 2.73 Å, 4 Au at 2.62 to 2.70 Å and 2 Zn at 2.67 and 2.69 Å [anticuboctahedron]"}, "lowest_mixture_of_other_formulas": [{"formula": "Cu2AuZn", "space_group": "P4/mmm", "share_of_atoms": 0.889, "formation_energy_eV_per_atom": -0.124, "structure_is_from": "Alexandria"}, {"formula": "Cu", "share_of_atoms": 0.111}], "energy_above_that_mixture_meV_per_atom": 34}, "structure": {"cell": {"a": 11.805, "b": 4.61, "c": 9.12, "beta": 104.52}, "sites": [["Cu", "4c", 0.061, 0.0111, 0.3803], ["Cu", "4c", 0.1099, 0.5022, 0.2778], ["Cu", "4c", 0.1656, 0.0248, 0.1665], ["Cu", "4c", 0.2239, 0.5, 0.0485], ["Cu", "4c", 0.2275, 0.672, 0.5558], ["Au", "2a", 0, 0.6769, 0], ["Au", "2b", 0, 0.5313, 0.5], ["Au", "4c", 0.1727, 0.1641, 0.6713], ["Zn", "4c", 0.0563, 0.1752, 0.8888], ["Zn", "4c", 0.1169, 0.6727, 0.7804]], "relaxed_in": "r²SCAN", "before_relaxation": {"source": "a calculated one from the Alexandria database", "space_group": "C2", "cell": {"a": 12.445, "b": 4.772, "c": 8.641, "beta": 104.43}, "sites": [["Cu", "4c", 0.0612, 0, 0.3827], ["Cu", "4c", 0.117, 0.4906, 0.2796], ["Cu", "4c", 0.166, 0.0159, 0.1636], ["Cu", "4c", 0.2186, 0.4868, 0.0465], ["Cu", "4c", 0.225, 0.6826, 0.5568], ["Au", "2a", 0, 0.6923, 0], ["Au", "2b", 0, 0.5212, 0.5], ["Au", "4c", 0.173, 0.1799, 0.6732], ["Zn", "4c", 0.0524, 0.1927, 0.8861], ["Zn", "4c", 0.119, 0.6935, 0.781]]}}, "notes_on_the_results": {"notes": ["DFT reaches this structure both by itself and after a learned potential has taken the relaxation's first steps. No distortion of lower symmetry was looked for, except any that an order of spins or orbitals brings, so the crystal may be unstable against one.", "No lower state came from starting with parallel spins."]}, "run_times": {"relaxation_and_ground_state": ["The learned potential PET-MAD, first guess at the structure, which DFT may not use (18 atoms): 18 s on 4 vCPUs (Intel Xeon).", "Our DFT code, r²SCAN single point, 2 runs (18 atoms, spin-polarised): 57 s (36 k-points) and 77 s (50 k-points) on 4 vCPUs (Intel Xeon).", "Our DFT code, r²SCAN single point, 4 runs (18 atoms): from 23 s (162 k-points, light settings) to 48 s (450 k-points) on 16 vCPUs (Intel Xeon), summing to 2.4 min.", "Our DFT code, r²SCAN relaxation, 3 runs (18 atoms): from 29 s (72 k-points, 6 steps) to 2.2 min (450 k-points, 6 steps) on 16 vCPUs (Intel Xeon), summing to 3.8 min.", "Our DFT code, r²SCAN single point with band energies (18 atoms, 200 k-points, bands at 282 k-points): 2.9 min on 16 vCPUs (Intel Xeon).", "Our DFT code, r²SCAN single point with density of states (18 atoms, 100 k-points, 800-point k-mesh for the density of states): 1.8 min on 16 vCPUs (Intel Xeon).", "Our DFT code, r²SCAN+SOC single point with density of states (18 atoms, 100 k-points, 800-point k-mesh for the density of states): 4.6 min on 16 vCPUs (Intel Xeon).", "Together these used 4.3 vCPU-hours."]}}